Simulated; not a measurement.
{"material": "amorphous Al₆₀Zr₂₆Mg₁₄ oxide", "nominal_atomic_percent": {"Al": 23.44, "Mg": 5.47, "O": 60.94, "Zr": 10.16}, "how_its_cells_were_made": "The learned potential PET-MAD-S 1.6 cooled 6 melts of about 101 atoms (starting temperature 3500 to 4000 K) at 76 to 89 K/ps, with its pressure corrected to DFT's, to 45% of their starting temperature, and then to 300 K in a few ps. VASP, in r²SCAN+rVV10 without spin, then relaxed each glass's atoms and volume at 0 K. Springs kept the hot anions from pairing. So fast a quench leaves more disorder than a real glass has, and the composition may really crystallise or unmix.", "cells": 6, "density": {"method": "The volume that VASP's r²SCAN+rVV10 gave after the learned potential's quench.", "known_error": "It was 4% from the measured density (root mean square) in 45 oxide glasses and dense films.", "g_per_cm3": 3.87}, "thermal_conductivity": {"method": "Calculated by the harmonic theory of Allen and Feldman, in r²SCAN+rVV10 without spin, by our plane-wave PAW DFT code. That relaxed each cell's atoms again at its volume, to 0.003 eV/Å, and found its force constants by perturbation theory, at 500 eV and Γ. They were interpolated to 4×4×4 wavevectors, with the long-ranged forces of the Born charges. A mode's diffusivity sums its couplings to the others by the heat flux, and we gave that sum's delta function a Gaussian's standard deviation of 1.3 to 1.4 meV, which is four spacings of the lower half of the modes. The modes have Bose–Einstein statistics, and the structure is frozen at every temperature. Anharmonicity, the long free paths of sound waves, any electrons' heat and a film's interfaces are left out.", "known_error": "It usually reads low, and it failed its check on films. For about 55 bulk oxide glasses at room temperature, it gave a median 0.8 of the measured value, and 0.65 to 1.1 for eight in ten. About a quarter of those were measured as diffusivities, which we multiplied by our own heat capacities. For 19 oxide and nitride films the median was 0.8 too, but that range was 0.5 to 1.6, and it predicted the changes between one laboratory's films no better than assuming none. In–Zn and In–Ga–Zn oxides read 0.45 to 0.75, and no oxide of Hf or Zr could be checked. Other temperatures are nearly unchecked, and the cold values can be much lower still, as Si₃N₄'s was at 100 K.", "numerical_tests": "In tests on three to fourteen oxide cells each, other k-points, a higher cutoff or HSE06 moved the value at 300 K by under 2%. Twice the atoms moved Al₂O₃'s by 2%, and SiO₂'s by −1 ± 8%. VASP's force constants, with our own sum, agreed within 3% in two cells.", "cautions": ["Some of these results are doubtful; see the notes after them."], "at_300_k_w_per_m_k": 1.19, "its_standard_error_over_the_cells": 0.02, "by_cell_at_300_k_w_per_m_k": {"1": 1.18, "2": 1.24, "3": 1.19, "4": 1.18, "5": 1.14, "6": 1.25}, "thermal_diffusivity_at_300_k_mm2_per_s": 0.481, "by_temperature_w_per_m_k": {"100 K": 0.493, "150 K": 0.752, "200 K": 0.948, "250 K": 1.09, "300 K": 1.19, "400 K": 1.33, "500 K": 1.4, "600 K": 1.45}, "notes_on_the_results": {"cautions": ["In cell 2, halving or doubling the Gaussian changes the value at 100 K by 10%."]}}, "minimum_thermal_conductivity": {"method": "Cahill and Pohl's formula, for comparison, with the speeds of sound from Voigt's averages of VASP's r²SCAN+rVV10 elastic constants. For those a learned potential proposed how the ions follow a strain.", "known_error": "For about 75 oxides and nitrides, the value at 300 K was a median 1.0 times the measured one, and 0.7 to 1.6 for eight in ten. Such cells' Young's moduli average about a fifth under the measured ones, so the speeds are probably a tenth low.", "longitudinal_and_transverse_speeds_km_per_s": [7.0, 3.8], "at_300_k_w_per_m_k": 1.3, "at_high_temperature_w_per_m_k": 1.6}, "thermodynamics": {"method": "Our harmonic sums over the same r²SCAN+rVV10 modes of our DFT code, at constant volume.", "known_error": "They weren't checked against measurements. They leave out anharmonicity, expansion, the glass transition and the configurational entropy.", "heat_capacity_j_per_g_k": {"100 K": 0.204, "150 K": 0.348, "200 K": 0.471, "250 K": 0.568, "300 K": 0.643, "400 K": 0.742, "500 K": 0.801, "600 K": 0.838}, "vibrational_entropy_at_300_k_j_per_k_and_mole_of_atoms": 15.1, "zero_point_energy_mev_per_atom": 82.4}, "vibrations": {"method": "Our sums over the same harmonic r²SCAN+rVV10 modes and Allen–Feldman diffusivities of our DFT code, with the cells pooled. A participation ratio is 1 where all atoms share a mode's energy equally.", "known_error": "They weren't checked against measurements. In four cells of various glasses, VASP's wavenumbers agreed within about 5 cm⁻¹ (root mean square). So small a cell describes the lowest band poorly, and overstates a localised mode's participation ratio.", "columns": ["per cent of the modes", "their mean diffusivity in mm²/s", "per cent of the conductivity at 300 K", "their mean participation ratio at Γ", "per cent of the infrared intensity at Γ, by the Born charges of every cell"], "by_wavenumber_per_cm": {"0 to 100": [3.6, 1.042, 11.2, 0.24, 0.7], "100 to 200": [12.9, 0.601, 22.4, 0.37, 3.8], "200 to 300": [15.7, 0.531, 22.4, 0.46, 8.3], "300 to 400": [15.2, 0.469, 17.2, 0.48, 13.5], "400 to 500": [14.2, 0.395, 11.8, 0.44, 17.9], "500 to 600": [11.8, 0.329, 6.9, 0.38, 18.2], "600 to 700": [9.6, 0.275, 3.8, 0.32, 15.8], "700 to 800": [8.5, 0.259, 2.5, 0.26, 11.9], "800 to 900": [6.7, 0.261, 1.6, 0.19, 7.6], "900 to 1000": [1.7, 0.217, 0.3, 0.08, 2.2], "1000 to 1100": [0.1, 0.006, 0.0, 0.02, 0.1]}}, "dielectric_response": {"method": "Perturbation theory in r²SCAN+rVV10 by our DFT code, on a shifted 2×2×2 mesh, with the ions' part from the harmonic modes at Γ. One soft mode can dominate that part in a cell, so these are medians over every cell.", "known_error": "These weren't themselves checked against measurements. In 356 oxide cells both constants were a median 2% above those of a method in VASP, whose static constant erred by about 25% against measured oxides. That one was 1.6 to 1.8 times too high for five of nine films with much La or Zr, and only 0.4 to 0.6 of the four highest measured constants, those of Nb₂O₅, SrTa₂O₆, LaLuO₃ and a bismuth borate.", "electronic_dielectric_constant": 3.32, "static_dielectric_constant": 13.2, "mean_born_charges_e": {"Al": 2.82, "Mg": 2.11, "O": -2.05, "Zr": 4.67}}, "run_times": ["r²SCAN+rVV10 relaxation, perturbation theory with a field and Allen–Feldman sums in our DFT code, 6 runs (97 to 103 atoms): 358 to 472 s each on 16 vCPUs (AMD EPYC)."]}